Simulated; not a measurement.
{"formula": "Mg3(PO4)2·8H2O", "space_group": "C2/c", "property": "band gap under pressure", "method": {"name": "r²SCAN+rVV10, from cells of slightly less and more volume with the shape and atoms relaxed, at 0 K", "program": "dft", "known_error": "In our tests of r²SCAN on nine mostly stiff crystals without moments, the gap's dE/d ln V was on average 1.0 eV from the measured one and its dE/dP 7 meV per GPa, though a soft crystal's error per GPa can be many times that."}, "notes": ["Its molecules, chains or layers are only weakly bound to one another, so the modulus, and any slope per GPa, is rough.", "The remaining notes are on the crystal's structure and ground state.", "The gap in r²SCAN+rVV10 is typically 20 to 30% too narrow, by our tests."], "structure": {"cell": {"a": 4.634, "b": 27.242, "c": 9.873, "beta": 102.24}, "sites": [["Mg", "4e", 0, 0.0765, 0.25], ["Mg", "4e", 0, 0.1851, 0.25], ["Mg", "4e", 0, 0.3712, 0.25], ["H", "8f", 0.0089, 0.0894, 0.623], ["H", "8f", 0.0127, 0.1693, 0.6248], ["H", "8f", 0.1332, 0.4621, 0.8768], ["H", "8f", 0.1434, 0.2734, 0.8784], ["H", "8f", 0.1911, 0.0105, 0.649], ["H", "8f", 0.2318, 0.308, 0.4374], ["H", "8f", 0.2423, 0.2676, 0.2116], ["H", "8f", 0.2384, 0.4247, 0.4529], ["P", "8f", 0.0725, 0.3682, 0.9356], ["O", "8f", 0.1141, 0.3212, 0.5944], ["O", "8f", 0.1172, 0.4153, 0.5951], ["O", "8f", 0.1806, 0.2398, 0.1498], ["O", "8f", 0.1837, 0.0253, 0.1452], ["O", "8f", 0.1801, 0.1313, 0.1461], ["O", "8f", 0.2104, 0.0754, 0.6409], ["O", "8f", 0.2107, 0.1847, 0.6515], ["O", "8f", 0.2185, 0.3691, 0.0932]], "relaxed_in": "r²SCAN+rVV10", "starting_structure": "a calculated one from the Materials Project"}, "values": {"gap_slope_with_pressure_meV_per_GPa": 107, "gap_slope_with_log_volume_eV": -5.54, "least_direct_gap_slope_with_log_volume_eV": -5.54, "hydrostatic_bulk_modulus_GPa": 51.7}, "ground_state": {"method": "r²SCAN+rVV10", "program": "dft", "energy_above_hull_meV_per_atom": 0, "band_gap_eV": 5.68, "magnetic_order": "none"}, "notes_on_the_results": {"notes": ["With 2% less and more volume (steps of 0.02 in ln V), and the shape and atoms relaxed, the pressure changes by +1.10 and −0.97 GPa, which is a bulk modulus of 51.7 GPa. Each 1% of volume changes a by 0.20%, b by 0.52% and c by 0.25%, and the angles too.", "The r²SCAN+rVV10 gap changes by +112 meV when squeezed and by −109 meV when stretched, so dE/d ln V is −5.54 eV and dE/dP is 107.2 meV per GPa.", "The gap stays direct, so the least direct gap has nearly the same slope."]}, "run_times": {"this_property": ["r²SCAN+rVV10 relaxation in a fixed cell, 7 runs (74 atoms, 80 k-points): from 52 s (5 steps) to 1.9 min (6 steps) on 16 vCPUs, summing to 10 min.", "r²SCAN+rVV10 single point with band energies, 3 runs (74 atoms, 24 k-points): from 18 s to 33 s (both of those: bands at 32 k-points) on 16 vCPUs (Intel Xeon), summing to 81 s.", "Together these used 3.1 vCPU-hours."]}}